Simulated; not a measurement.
{"formula": "CaPd4Ag2", "space_group": "I4/mmm", "property": "relaxed structure and formation energy", "method": {"name": "r²SCAN", "program": "dft", "known_error": "On alloys and other crystals with few anions or none in our tests, it missed measured formation enthalpies by 0.05 eV per atom and volumes by 1.5% on average. Its competing phases and elements may have used any of our builds. Put on one zero, their energies agreed within 0.13 meV per atom in nine of ten, but about one magnetic run in fifty ended in another state."}, "notes": ["A learned potential took the relaxation's first steps, and DFT finished it. No distortion of lower symmetry was looked for, except any that an order of spins or orbitals brings, so the crystal may be unstable against one.", "The hull is built from a list of measured and predicted phases of these elements, in the same method. Most of those were relaxed by a learned potential and then loosely by DFT, which in a few left the potential's cell as it was.", "In our tests the cohesive energies of 22 transition metals missed by 0.4 eV per atom on average, and a compound carries its elements' errors in proportion.", "The states at the Fermi level are averaged over about 0.1 eV.", "The formation energy is relative to fcc Ca, fcc Pd (ferromagnetic in r²SCAN, unlike the real metal; the moments lower that metal by about 10 meV per Pd atom) and fcc Ag.", "Our list of phases has no other structure of this formula, so none was compared."], "values": {"formation_energy_eV_per_atom": -0.289, "energy_above_hull_meV_per_atom": 70, "cohesive_energy_eV_per_atom": 3.75, "band_gap_eV": 0.0, "states_at_fermi_level_per_eV_per_atom": 0.3, "unenhanced_sommerfeld_coefficient_mJ_per_K2_per_mol_of_atoms": 0.71, "density_g_per_cm3": 9.13, "volume_Å3_per_atom": 17.7, "magnetic_order": "none", "dimensions_of_bonding": 3, "is_polar": false, "nearest_neighbours_Å": {"Ag–Ag": 2.67, "Pd–Pd": 2.72, "Ca–Pd": 2.9}, "neighbours": {"Ca": "12 Pd (4 at 2.90 and 8 at 3.29 Å)", "Pd": "4 Pd (2 at 2.72 and 2 at 2.84 Å), 4 Ag at 2.80 Å and 3 Ca (1 at 2.90 and 2 at 3.29 Å)", "Ag": "2 Ag at 2.67 Å and 8 Pd at 2.80 Å"}, "shortest_distances_of_other_pairs_Å": {"Ca–Ag": 3.66}, "lowest_mixture_of_other_formulas": [{"formula": "CaPd3", "space_group": "R-3m", "share_of_atoms": 0.571, "formation_energy_eV_per_atom": -0.571, "structure_is_by_analogy": true}, {"formula": "PdAg3", "space_group": "P4/mmm", "share_of_atoms": 0.245, "formation_energy_eV_per_atom": -0.075, "structure_is_by_analogy": true}, {"formula": "Pd4Ag5", "space_group": "C2/m", "share_of_atoms": 0.184, "formation_energy_eV_per_atom": -0.076, "structure_is_from": "Alexandria"}], "energy_above_that_mixture_meV_per_atom": 70}, "structure": {"cell": {"a": 6.815, "c": 5.336}, "sites": [["Ca", "2a", 0, 0, 0], ["Pd", "8h", 0.3008, 0.3008, 0], ["Ag", "4d", 0, 0.5, 0.25]], "relaxed_in": "r²SCAN", "before_relaxation": {"source": "a calculated one from the Alexandria database", "space_group": "I4/mmm", "cell": {"a": 6.902, "c": 5.367}, "sites": [["Ca", "2a", 0, 0, 0], ["Pd", "8h", 0.3016, 0.3016, 0], ["Ag", "4d", 0, 0.5, 0.25]]}}, "notes_on_the_results": {"notes": ["No lower state came from starting with parallel spins."]}, "run_times": {"relaxation_and_ground_state": ["The learned potential PET-MAD, first guess at the structure, which DFT may not use (7 atoms): 16 s on 4 vCPUs (Intel Xeon).", "r²SCAN single point, 5 runs (7 atoms): from 7 s (96 k-points, spin-polarised) to 12 s (9×9×9 k-mesh) on 4 vCPUs (AMD EPYC), summing to 47 s.", "r²SCAN relaxation (7 atoms, 7×7×7 k-mesh, 4 steps): 12 s on 4 vCPUs (AMD EPYC).", "r²SCAN single point with band energies (7 atoms, 320 k-points, bands at 163 k-points): 17 s on 4 vCPUs (AMD EPYC).", "Together these used 6.1 vCPU-minutes."]}}